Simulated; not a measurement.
{"film": "amorphous In–Zn oxide (In:Zn = 1:1)", "defect": "an oxygen vacancy", "method": "Plane-wave PAW DFT in VASP 6.6.1, with the potentials In_d, Ga_d_GW, Zn, O and H, at 450 eV, in a periodic amorphous cell of about 72 metal atoms, made self-consistent at the one k-point (¼, ¼, ¼). Each run begins with a rough one in PBEsol, which in a charged cell gives a BRMIX warning, as it starts from neutral atoms. Every run is a single point at a structure that r²SCAN relaxed in our DFT code, in a cell that a learned potential had quenched. A defect's structure is a minimum from a search about one site. It needn't be the lowest there, nor its charge the stable one. The cell has one defect for about 100 O, and a uniform background cancels any charge. Its O are matched to the perfect film's by the least movement, which also names any vacant site, and a distance from the defect is from the nearest of that site and its H. The O K edge is the absorption of X-rays by one O's 1s electron, in the dipole approximation, as the mean of three polarisations. The cell is made self-consistent, without spin, with a whole 1s electron or half of one taken from that O and from the cell, in the meta-GGA r²SCAN or LAK. With that density held, the empty levels are found at four special k-points. A line's energy is its level, plus the cost in total energy of the whole hole in the same functional, plus one constant for each method, which puts crystalline ZnO's highest peak at 537.6 eV, the median of seven published spectra, which span 1.1 eV. Lines are Gaussians, 1 eV wide at half height, and there are no vibrations or excitations of a second electron. Everything is for 528 to 548 eV. The edge is where the cross-section first reaches 0.25 Mb, the mean energy is weighted by it, and a peak is a maximum that stands out by 3% of the highest. An initial-state shift is the depth of r²SCAN's 1s level with no hole, less the mean in the perfect cell. For that, the levels of the half of the atoms that lie furthest from the defect are aligned with the perfect cell's. The O is the hydroxyl's, or at a vacancy the one within 4 Å whose level the vacancy changes most, up or down. It's compared with the O at the same site of the perfect film. A film's spectrum would be the mean over all its O. The initial-state shifts aren't corrected for the charged defect's periodic images or background. In, Ga and Zn count as bonded to O within 2.65, 2.35 and 2.5 Å, and to H within 2.45, 2.2 and 2.25, and H to O within 1.3.", "film's_making": "The film is modelled by 7 cubic, periodic and stoichiometric cells of 162 atoms, with no surface and no hydrogen of their own. A learned potential cooled each from a melt, at 10 K/ps from 1,900 to 700 K, at no pressure. 5 more of this film's cells were dropped for beginning to crystallise. r²SCAN relaxed the cells to zero pressure, though a cube keeps a shear stress of about 1 GPa, and aged them: it put a vacancy (neutral, and +2) or a proton at each O, or a hydride beside each metal atom, relaxed, undid that and relaxed again, and kept any form that was over 0.04 eV lower with no O–O or metal–metal bond. A wider search can still find lower ones. A sputtered or ALD film isn't made so, and its structure may differ.", "known_errors": "At three sites in r²SCAN with a whole hole, a 3×3×3 mesh in place of the four k-points changed the cross-section by 1% on average, and moved the edge and peaks by at most 0.1 eV, though a faint peak can come or go. No larger cell was tried, and no second code has repeated a spectrum.", "lab_check": "Six measured peaks of crystalline β-Ga₂O₃, In₂O₃ and Mg(OH)₂ were compared with our nearest ones. On the scale that we had fixed beforehand, from the highest peaks of ZnO and MgO, r²SCAN's with a whole hole were 1.0 eV off on average, or 30% of the peaks' spacing, which misses our bar of 15%. That matched different peaks of MgO, so after seeing the spectra we set the scale here on ZnO alone. On it the miss is 0.5 eV (15%) with a whole hole in either functional, which is no fresh test. Half a hole does as well on the oxides, but gives no separate first peak in the hydroxide. The heights weren't checked, and we found no measured spectrum of a film like these or of a defect.", "series": "O K edges: oxygen vacancies in amorphous In–Zn oxide (In:Zn = 1:1)", "cell": {"name": "cell 5, site 127", "atoms_with_no_defect": "In36 Zn36 O90", "side_Å": 12.79, "film's_density_g/cm³": 6.32}, "charge": "+2", "metals_about_the_vacant_site_in_the_perfect_film": "InZn2", "atoms_within_4_Å_of_the_defect_or_described_below,_by_their_numbers_in_this_cell,_xyz_in_Å": "the vacant site: 0.00 0.00 0.00; Zn 51: -0.88 1.52 -1.14; Zn 55: 0.58 -1.45 -1.45; O 152: 0.06 0.35 -2.25; In 12: 1.14 0.69 2.17; O 98: 0.44 -1.22 2.24; O 149: 2.11 -1.78 -0.23; O 124: 0.67 2.68 -0.88; O 110: -0.46 -2.85 -0.39; O 132: -2.48 -1.26 1.39; O 76: 2.71 1.17 1.00; O 151: -0.16 2.25 2.27; In 32: 0.97 -2.95 1.26; Zn 49: 3.46 -0.50 0.43; Zn 56: 0.95 2.21 -2.79; O 81: -2.51 2.39 -1.30; Zn 40: 2.50 2.77 -0.01; In 3: -1.39 -1.51 3.19; O 100: 0.83 -1.97 -3.33", "O": "atom 152", "is": "the most changed O within 4 Å", "neighbours_(and_how_many_O_each_metal_has)": "Zn at 1.87 Å (3 O), Zn at 1.94 Å (4 O), Zn at 2.03 Å (4 O), Zn at 2.14 Å (4 O)", "from_the_defect_Å": 2.28, "in_the_perfect_film": "Zn at 1.93 Å (4 O), Zn at 1.95 Å (4 O), Zn at 1.98 Å (4 O), In at 2.29 Å (6 O)", "moved_from_there_Å": 1.39, "initial-state_shift_in_r²SCAN_eV": 0.48, "of_which_the_change_from_the_perfect_film_eV": 0.85, "absorption_in_the_perfect_film": {"cross-section_in_Mb_at_every_0.5_eV_from_528_eV": {"r²SCAN, whole hole": "0.00 0.00 0.00 0.00 0.01 0.03 0.07 0.18 0.33 0.51 0.64 0.76 0.86 0.86 0.81 0.73 0.71 0.85 1.02 0.96 0.80 0.63 0.51 0.45 0.46 0.49 0.49 0.53 0.59 0.59 0.49 0.39 0.36 0.37 0.41 0.43 0.42 0.38 0.35 0.34 0.35", "r²SCAN, half a hole": "0.00 0.00 0.00 0.01 0.03 0.06 0.13 0.21 0.32 0.45 0.60 0.78 0.86 0.89 0.83 0.74 0.79 1.01 1.14 1.14 1.01 0.82 0.66 0.59 0.60 0.60 0.63 0.67 0.72 0.70 0.58 0.49 0.47 0.49 0.51 0.51 0.47 0.43 0.40 0.40 0.43", "LAK, whole hole": "0.00 0.00 0.00 0.00 0.01 0.03 0.10 0.22 0.38 0.52 0.62 0.74 0.81 0.80 0.77 0.72 0.73 0.88 1.00 0.88 0.71 0.57 0.48 0.43 0.45 0.48 0.49 0.53 0.58 0.57 0.46 0.37 0.34 0.36 0.42 0.44 0.41 0.36 0.33 0.33 0.35"}, "peaks_in_eV_(and_Mb)": {"r²SCAN, whole hole": "534.2 (0.87), 537.1 (1.03), 542.2 (0.60), 545.6 (0.43)", "r²SCAN, half a hole": "534.4 (0.89), 537.2 (1.15), 542.1 (0.73), 545.2 (0.52)", "LAK, whole hole": "534.1 (0.82), 537.0 (1.00), 542.2 (0.59), 545.4 (0.44)"}, "edge_eV": {"r²SCAN, whole hole": 531.75, "r²SCAN, half a hole": 531.68, "LAK, whole hole": 531.59}, "mean_energy_eV": {"r²SCAN, whole hole": 538.72, "r²SCAN, half a hole": 538.98, "LAK, whole hole": 538.68}}, "absorption_with_the_defect": {"cross-section_in_Mb_at_every_0.5_eV_from_528_eV": {"r²SCAN, whole hole": "0.00 0.00 0.00 0.00 0.00 0.03 0.09 0.23 0.47 0.73 0.81 0.73 0.77 0.98 1.12 1.04 0.80 0.60 0.53 0.52 0.51 0.46 0.42 0.44 0.48 0.50 0.48 0.44 0.41 0.40 0.39 0.41 0.43 0.42 0.41 0.44 0.49 0.48 0.45 0.47 0.51", "r²SCAN, half a hole": "0.00 0.00 0.00 0.00 0.01 0.05 0.13 0.27 0.42 0.61 0.72 0.76 0.87 1.11 1.26 1.18 0.96 0.78 0.75 0.75 0.65 0.55 0.51 0.53 0.56 0.58 0.55 0.52 0.49 0.46 0.45 0.47 0.49 0.47 0.50 0.55 0.54 0.50 0.49 0.53 0.58", "LAK, whole hole": "0.00 0.00 0.00 0.00 0.01 0.07 0.15 0.33 0.59 0.76 0.72 0.68 0.82 1.03 1.09 0.94 0.71 0.55 0.48 0.47 0.47 0.43 0.41 0.43 0.47 0.47 0.44 0.40 0.38 0.37 0.38 0.40 0.42 0.40 0.38 0.43 0.48 0.46 0.45 0.48 0.52"}, "peaks_in_eV_(and_Mb)": {"r²SCAN, whole hole": "532.9 (0.81), 535.0 (1.12), 540.4 (0.50), 546.1 (0.49)", "r²SCAN, half a hole": "535.1 (1.26), 540.4 (0.58), 545.7 (0.55)", "LAK, whole hole": "532.6 (0.77), 534.8 (1.10), 540.3 (0.48), 544.0 (0.42)"}, "edge_eV": {"r²SCAN, whole hole": 531.56, "r²SCAN, half a hole": 531.45, "LAK, whole hole": 531.32}, "mean_energy_eV": {"r²SCAN, whole hole": 538.67, "r²SCAN, half a hole": 538.79, "LAK, whole hole": 538.54}}, "change_from_the_perfect_film_eV": {"edge": {"r²SCAN, whole hole": -0.19, "r²SCAN, half a hole": -0.23, "LAK, whole hole": -0.26}, "mean energy": {"r²SCAN, whole hole": -0.05, "r²SCAN, half a hole": -0.19, "LAK, whole hole": -0.14}}, "run_times": ["r²SCAN ground state, with core levels and field gradients, in VASP, 2 runs (161 to 162 atoms): 991 to 1,143 s each on 16 vCPUs (AMD EPYC).", "r²SCAN single point with a core hole, and its absorption at that density, in VASP, 2 runs (161 to 162 atoms): 875 to 2,313 s each on 16 vCPUs (AMD EPYC).", "r²SCAN single point with half a core hole, and its absorption at that density, in VASP, 2 runs (161 to 162 atoms): 1,784 to 2,175 s each on 16 vCPUs (AMD EPYC).", "LAK single point with a core hole, and its absorption at that density, in VASP, 2 runs (161 to 162 atoms): 1,921 to 2,629 s each on 16 vCPUs (AMD EPYC).", "LAK ground state, with core levels and field gradients, in VASP, 2 runs (161 to 162 atoms): 929 to 1,256 s each on 16 vCPUs (AMD EPYC)."]}